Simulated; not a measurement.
{"formula": "Y2(SeO3)3", "space_group": "P-1", "property": "band gap under pressure", "method": {"name": "r²SCAN, from cells of slightly less and more volume with the shape and atoms relaxed, at 0 K", "program": "dft", "known_error": "In our tests of r²SCAN on nine mostly stiff crystals without moments, the gap's dE/d ln V was on average 1.0 eV from the measured one and its dE/dP 7 meV per GPa, though a soft crystal's error per GPa can be many times that."}, "notes": ["The remaining notes are on the crystal's structure and ground state.", "The gap in r²SCAN is typically 20 to 30% too narrow, by our tests."], "caution": "The crystal's structure or ground state is in some doubt; see the notes after the results.", "structure": {"cell": {"a": 7.026, "b": 8.078, "c": 8.993, "alpha": 71.35, "beta": 70, "gamma": 66.05}, "sites": [["Y", "2i", 0.1656, 0.2721, 0.4102], ["Y", "2i", 0.2408, 0.7372, 0.798], ["Se", "2i", 0.0739, 0.2245, 0.8014], ["Se", "2i", 0.3529, 0.2501, 0.0345], ["Se", "2i", 0.3876, 0.7605, 0.4129], ["O", "2i", 0.0167, 0.5945, 0.3495], ["O", "2i", 0.0941, 0.2874, 0.15], ["O", "2i", 0.1395, 0.0585, 0.6946], ["O", "2i", 0.1474, 0.7931, 0.0534], ["O", "2i", 0.1575, 0.7496, 0.5605], ["O", "2i", 0.33, 0.4354, 0.8826], ["O", "2i", 0.3433, 0.9867, 0.3459], ["O", "2i", 0.4335, 0.3058, 0.1662], ["O", "2i", 0.4664, 0.2926, 0.448]], "relaxed_in": "r²SCAN", "starting_structure": "a guess, made by putting other elements into another crystal's structure, and relaxing or resizing it with learned potentials"}, "values": {"gap_slope_with_pressure_meV_per_GPa": -69.0, "gap_slope_with_log_volume_eV": 3.03, "least_direct_gap_slope_with_log_volume_eV": 2.97, "hydrostatic_bulk_modulus_GPa": 43.9}, "ground_state": {"method": "r²SCAN", "program": "dft", "energy_above_hull_meV_per_atom": 0, "band_gap_eV": 4.52, "magnetic_order": "none"}, "notes_on_the_results": {"notes": ["With 2% less and more volume (steps of 0.02 in ln V), and the shape and atoms relaxed, the pressure changes by +0.90 and −0.85 GPa, which is a bulk modulus of 43.9 GPa. Each 1% of volume changes a by 0.23%, b by 0.51% and c by 0.51%, and the angles too.", "The r²SCAN gap changes by −64 meV when squeezed and by +57 meV when stretched, so dE/d ln V is 3.03 eV and dE/dP is −69.0 meV per GPa.", "The least direct gap changes by −63 meV when squeezed and by +56 meV when stretched, so its dE/d ln V is 2.97 eV and its dE/dP is −67.6 meV per GPa.", "The remaining notes are on the crystal's structure and ground state.", "Learned potentials relaxed some other structures of this formula and put them higher, and DFT didn't calculate them, so one may still be lower."]}, "run_times": {"this_property": ["r²SCAN relaxation in a fixed cell, 11 runs (28 atoms, 100 k-points): from 23 s (4 steps) to 90 s (5 steps) on 16 vCPUs (AMD EPYC), summing to 9.5 min.", "r²SCAN single point with band energies, 3 runs (28 atoms, 24 k-points): from 13 s to 16 s (both of those: bands at 54 k-points) on 16 vCPUs (AMD EPYC), summing to 43 s.", "Together these used 2.7 vCPU-hours."]}}